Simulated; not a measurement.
{"formula": "KPdNpTe3", "space_group": "P2_1/m", "property": "altermagnetism and spin splitting", "method": {"name": "r²SCAN+rVV10", "program": "dft", "known_error": "Its classing of a given order agreed with a second analysis for all 137 antiferromagnets in our tests, so it is as sure as the calculated order and structure."}, "notes": ["These values belong to the calculated collinear order, which may well not be the real one, and another order would have others.", "The values leave out spin–orbit coupling.", "The remaining notes are on the crystal's structure and ground state.", "A partly filled 5f shell has several states in r²SCAN, and a calculation can end in one that is up to 0.1 eV per atom above the lowest, with another gap and another ranking of the magnetic orders. In our tests, r²SCAN's volumes for metals with moments on uranium, plutonium or americium ran from 6% too small to 15% too large.", "The moments on neptunium are the spins alone, without the orbital moment, which opposes the spin and is usually as large or larger. The real moments on neptunium, and their order, may be quite different, and in many such metals they vanish.", "DFT can miss strong correlation in the 5f bands of neptunium, so the real states at the Fermi level may be quite different.", "r²SCAN+rVV10 can give a metal moments that are too large, or that the real one lacks, and can choose the wrong order."], "structure": {"cell": {"a": 9.473, "b": 4.391, "c": 10.115, "beta": 109.66}, "sites": [["K", "2e", 0.2063, 0.25, 0.2443], ["Pd", "2e", 0.09, 0.25, 0.5907], ["Np", "2e", 0.6865, 0.25, 0.1535], ["Te", "2e", 0.099, 0.25, 0.8671], ["Te", "2e", 0.5411, 0.25, 0.8294], ["Te", "2e", 0.7926, 0.25, 0.4762]], "relaxed_in": "r²SCAN+rVV10", "starting_structure": "a calculated one from the Alexandria database"}, "values": {"is_altermagnet": false, "largest_spin_moment_within_a_sphere_μB": 3.53}, "ground_state": {"method": "r²SCAN+rVV10", "program": "dft", "energy_above_hull_meV_per_atom": 103, "magnetic_order": "antiferromagnetic"}, "notes_on_the_results": {"notes": ["In the calculated order, spins are parallel out to 7.62 Å, and opposed in all of the Np–Np pairs at 7.82 Å and in none at 7.88 Å. The real crystal's pattern can be another.", "It isn't an altermagnet, since a translation takes one spin's atoms to the other's, which makes the two spins' bands the same at every k-point. None of the orders that were searched is one."]}}